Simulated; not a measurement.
{"material": "amorphous HfSiO₄", "defect": "holes trapped by the film itself, singly and as a closed-shell pair", "method": "These results are calculated by density functional theory, in the hybrid HSE06 unless a key names another functional. The film is modelled by 6 periodic cells, with no surface, which were chosen from 8 for a low energy, a wide gap and few dangling bonds. First the learned potential PET-MAD-S 1.6 quenched them from the melt at about 70 K/ps, with springs to keep hot anions from pairing. r²SCAN then aged each by keeping whichever of over 100 local disturbances lowered it, and r²SCAN+rVV10 relaxed it to zero stress. Plain r²SCAN then relaxed its atoms once more. Each site is one cell, with the deepest trap that was found in it at each charge. A pair can lie elsewhere than a single carrier, or switch several bonds, so U needn't be one trap's. Our plane-wave PAW DFT code relaxed each charge at fixed volume and spin, first in r²SCAN (500 eV) from distorted starts and from the neighbouring charges' structures, and then in HSE06 (450 eV) from the best of those, at Γ. Spin–orbit coupling and zero-point motion are left out. Charged cells have Kumagai and Oba's correction, and vertical levels that of Gake et al., both in our own code, with the film's dielectric constants from perturbation theory in r²SCAN, at Γ in one to three of its cells.", "known_error": "In our tests, mostly on vacancies, H and main-group guests in oxides and nitrides, a site's thermodynamic level in HSE06 moved by 0.05 eV in VASP at the same structures (root mean square), by 0.2 in a cell four times as large, and by 0.2 with 60% more starts, which moved a mean of six sites by 0.1. Most hardly moved, and a few by 1 eV or more. Those starts moved HSE06's vertical levels by 0.4 eV, and formation energies in both HSE06 and r²SCAN by 0.2, apart from two sites in Si₃N₄. Where we compared them, HSE06's gaps of such cells lay from about 1.5 eV under measured ones (SiO₂ and AlN) to about 1 over (Nb₂O₅), so whether a level near an edge is in a real film's gap isn't settled.", "check_against_measurements": "In HSE06, eleven vertical levels in amorphous oxides were 0.9 eV from measured absorption, photoemission and detrapping energies (root mean square), which misses our bar of 0.6, though an absorption also has the attraction that these leave out. The error in a change was 1.2 eV, against 2.1 for predicting none. HSE06's thermodynamic levels in two silicate glasses failed against redox potentials in melts: under 80% of pairs were in order, and changes were worse than predicting none. A melt compensates each charge and these cells don't, and the errors follow the defect's charge, by about 1 eV for each unit.", "definitions": "A level is the Fermi level at which two relaxed charges are equal in energy, whatever barrier lies between them. A vertical level keeps the atoms of its first charge, and has no attraction between electron and hole. Each method's edges are its own highest filled and lowest empty levels of the same cell with nothing added. They can be tail states, and they and the film's own traps can lie on the miscoordinated atoms that a fast quench leaves. U is the level at which a charge gains an electron less that at which it loses one. A carrier counts as spread if under about half of it lies in a sphere of 15 atoms' volume. So small a cell can't hold a shallow, hydrogen-like state. A state with no unpaired electron is spin-restricted. Each method has its own state of each charge, which is the lowest that it found, except that one with a spread carrier has to be 0.7 eV lower to count. Charges that weren't tried can be lower, as the film itself can trap further carriers. A bond is any contact within 0.45 Å of the covalent radii's sum that no third atom bridges at over 80°. An atom's spin or share is that in its Voronoi cell.", "charges_tried": ["+2", "+1", "0"], "site": "3 of 6", "the_host_cells_atoms_by_number_of_bonds_in_r2scan": {"Hf": {"5": 3, "6": 9, "7": 6}, "O": {"2": 35, "3": 35, "4": 2}, "Si": {"4": 18}}, "structure_before_relaxing_made_from_the_r2scan_host": {"lattice_angstrom": [[11.518, -0.113, 0.34], [-0.113, 11.461, 0.199], [0.34, 0.199, 11.289]], "positions_angstrom": {"Hf1": [7.66, 9.2, 2.18], "Hf2": [6.88, 6.23, 3.73], "Hf3": [9.66, 10.24, 7.6], "Hf4": [7.88, 3.55, 4.8], "Hf5": [10.28, 5.76, 9.98], "Hf6": [1.87, 8.16, 2.47], "Hf7": [10.61, 1.58, 5.61], "Hf8": [9.3, 8.92, 10.45], "Hf9": [7.27, 6.75, 11.38], "Hf10": [7.3, 0.22, 5.04], "Hf11": [2.53, 3.62, 5.85], "Hf12": [1.2, 1.51, 1.29], "Hf13": [2.42, 6.29, 8.42], "Hf14": [11.29, 7.45, 7.28], "Hf15": [5.84, 5.38, 6.86], "Hf16": [1.48, 0.86, 7.5], "Hf17": [9.59, 0.59, 2.69], "Hf18": [4.98, 1.98, 6.75], "O19": [6.54, 9.59, 6.0], "O20": [5.34, 0.03, 6.17], "O21": [5.98, 5.49, 8.83], "O22": [7.21, 1.67, 10.68], "O23": [5.86, 9.75, 2.57], "O24": [10.62, 7.07, 11.47], "O25": [10.53, 7.1, 2.91], "O26": [0.44, 6.56, 8.76], "O27": [6.72, 6.99, 5.91], "O28": [11.37, 9.42, 6.47], "O29": [9.76, 3.47, 5.84], "O30": [6.53, 2.09, 5.36], "O31": [7.47, 4.14, 2.76], "O32": [2.27, 10.68, 8.38], "O33": [4.5, 3.94, 6.6], "O34": [4.78, 9.69, 8.24], "O35": [9.92, 5.5, 7.9], "O36": [4.1, 11.14, 3.84], "O37": [10.92, 6.75, 5.5], "O38": [9.6, 9.0, 1.24], "O39": [0.94, 3.48, 1.36], "O40": [8.79, 10.44, 9.35], "O41": [4.07, 6.64, 6.83], "O42": [8.59, 7.06, 9.86], "O43": [3.47, 5.2, 9.66], "O44": [3.64, 10.18, 10.57], "O45": [4.86, 0.98, 9.79], "O46": [3.94, 9.11, 5.83], "O47": [4.98, 6.28, 3.23], "O48": [0.95, 9.36, 3.75], "O49": [2.9, 8.11, 9.14], "O50": [2.88, 7.24, 4.4], "O51": [5.47, 6.03, 11.29], "O52": [6.28, 4.71, 4.91], "O53": [9.72, 2.86, 8.24], "O54": [4.51, 0.02, 1.01], "O55": [0.67, 8.42, 0.95], "O56": [7.76, 8.18, 4.07], "O57": [0.88, 2.35, 5.79], "O58": [3.36, 9.27, 2.07], "O59": [7.47, 6.99, 1.95], "O60": [11.11, 0.34, 1.5], "O61": [1.78, 7.71, 6.72], "O62": [3.01, 4.6, 4.2], "O63": [3.63, 1.87, 4.95], "O64": [3.06, 2.02, 7.4], "O65": [8.87, 5.54, 4.36], "O66": [5.37, 3.51, 10.48], "O67": [1.83, 4.95, 7.04], "O68": [8.08, 4.77, 0.2], "O69": [8.18, 10.69, 3.71], "O70": [2.5, 6.3, 2.16], "O71": [0.56, 1.94, 8.87], "O72": [9.82, 1.42, 10.4], "O73": [8.67, 0.18, 6.36], "O74": [10.49, 8.63, 8.75], "O75": [10.81, 3.91, 10.33], "O76": [2.63, 1.03, 11.13], "O77": [8.84, 8.62, 6.59], "O78": [10.95, 2.26, 3.45], "O79": [10.83, 11.32, 4.65], "O80": [7.52, 8.84, 11.43], "O81": [8.19, 11.25, 1.25], "O82": [11.07, 0.33, 7.19], "O83": [8.67, 1.66, 4.22], "O84": [1.79, 11.28, 5.4], "O85": [9.98, 4.26, 1.9], "O86": [8.54, 2.22, 1.32], "O87": [6.26, 2.34, 8.23], "O88": [11.47, 4.84, 3.86], "O89": [7.74, 4.32, 6.9], "O90": [2.12, 1.01, 2.9], "Si91": [3.19, 7.68, 5.93], "Si92": [7.57, 8.34, 5.68], "Si93": [10.4, 6.05, 4.17], "Si94": [11.27, 3.71, 2.73], "Si95": [9.3, 4.13, 7.3], "Si96": [10.69, 7.78, 1.45], "Si97": [8.47, 3.89, 1.51], "Si98": [5.95, 2.17, 9.79], "Si99": [3.33, 9.64, 9.08], "Si100": [4.42, 10.41, 2.42], "Si101": [5.05, 9.92, 6.68], "Si102": [5.02, 5.05, 10.07], "Si103": [3.41, 5.94, 3.43], "Si104": [0.46, 10.37, 4.87], "Si105": [4.0, 0.22, 10.91], "Si106": [8.57, 1.3, 11.39], "Si107": [2.99, 0.63, 4.18], "Si108": [10.66, 2.5, 9.55]}}, "gap_in_hse06_ev": 6.04, "gap_in_r2scan_ev": 4.88, "levels": [{"charges": "+2/+1", "above_valence_edge_in_hse06_ev": 0.59, "below_conduction_edge_in_hse06_ev": 5.44, "above_valence_edge_in_r2scan_ev": -0.39}, {"charges": "+1/0", "above_valence_edge_in_hse06_ev": 0.78, "below_conduction_edge_in_hse06_ev": 5.26, "above_valence_edge_in_r2scan_ev": 0.02}, {"charges": "+2/0", "above_valence_edge_in_hse06_ev": 0.69, "below_conduction_edge_in_hse06_ev": 5.35, "above_valence_edge_in_r2scan_ev": -0.19}], "vertical_levels": [{"from_charge": "+2", "to_charge": "+1", "above_valence_edge_in_hse06_ev": 5.11, "below_conduction_edge_in_hse06_ev": 0.93}, {"from_charge": "+1", "to_charge": "0", "above_valence_edge_in_hse06_ev": 2.45, "below_conduction_edge_in_hse06_ev": 3.59}], "u_by_charge_in_hse06_ev": {"+1": 0.18}, "states_in_hse06": [{"charge": "+2", "unpaired_electrons": 0, "carriers": "bound", "lowest_of_the_charges_tried_at_fermi_levels": "below 0.59 eV", "correction_included_in_hse06_ev": 0.71, "new_bonds_between_anions": ["O33–O67 at 1.45 Å"], "trapped_pairs": [{"what": "two holes, in a new bond", "mainly_on": [{"atom": "O33", "bonds": "O at 1.45, Hf at 2.20, Hf at 2.24, Hf at 2.33 Å"}, {"atom": "O67", "bonds": "O at 1.45, Hf at 2.05, Hf at 2.29 Å"}]}], "other_minima": [{"uncorrected_energy_over_this_in_hse06_ev": 0.17, "unpaired_electrons": 0}], "unpaired_electrons_tried_in_either_method": [0], "starts": {"HSE06": 2, "r²SCAN": 18}, "largest_force_ev_per_angstrom": 0.046, "relaxed_positions_of_atoms_that_moved_over_0.15_angstrom": {"Hf5": [10.46, 5.85, 9.85], "Hf11": [2.49, 3.39, 5.52], "Hf13": [2.67, 6.44, 8.45], "Hf14": [11.4, 7.41, 7.17], "Hf15": [5.97, 5.5, 6.94], "O21": [5.84, 5.53, 8.9], "O24": [10.8, 7.15, 11.34], "O26": [0.67, 6.37, 8.51], "O28": [11.52, 9.41, 6.52], "O31": [7.42, 4.1, 2.9], "O33": [4.24, 4.17, 6.68], "O35": [10.04, 5.52, 7.8], "O36": [4.23, 11.21, 3.8], "O40": [8.98, 10.39, 9.36], "O41": [4.24, 6.8, 6.86], "O42": [8.65, 6.92, 9.91], "O43": [3.4, 5.3, 9.84], "O47": [5.03, 6.12, 3.16], "O50": [3.08, 7.26, 4.33], "O52": [6.22, 4.71, 5.07], "O54": [4.58, 0.16, 0.96], "O58": [3.32, 9.47, 2.02], "O61": [1.9, 7.54, 6.62], "O64": [3.04, 2.0, 7.23], "O67": [2.92, 4.58, 7.13], "O68": [7.86, 4.65, 0.32], "O74": [10.48, 8.4, 8.69], "O77": [8.91, 8.71, 6.46], "O86": [8.4, 2.16, 1.4], "O87": [6.14, 2.56, 8.23], "Si97": [8.34, 3.82, 1.59], "Si102": [4.94, 5.09, 10.21]}}, {"charge": "+1", "unpaired_electrons": 1, "carriers": "bound", "lowest_of_the_charges_tried_at_fermi_levels": "above 0.59 eV and below 0.78 eV", "correction_included_in_hse06_ev": 0.18, "atoms_with_most_spin": [{"atom": "O67", "spin": 0.89, "bonds": "Hf at 2.10, Hf at 2.18 Å"}], "other_minima": [{"uncorrected_energy_over_this_in_hse06_ev": 0.38, "unpaired_electrons": 1}, {"uncorrected_energy_over_this_in_hse06_ev": 0.57, "unpaired_electrons": 1}, {"uncorrected_energy_over_this_in_hse06_ev": 0.67, "unpaired_electrons": 1}], "unpaired_electrons_tried_in_either_method": [1], "starts": {"HSE06": 7, "r²SCAN": 9}, "largest_force_ev_per_angstrom": 0.023, "relaxed_positions_of_atoms_that_moved_over_0.15_angstrom": {"Hf11": [2.62, 3.46, 5.69], "Hf13": [2.44, 6.43, 8.52]}}, {"charge": "0", "unpaired_electrons": 0, "lowest_of_the_charges_tried_at_fermi_levels": "above 0.78 eV", "unpaired_electrons_tried_in_either_method": [0], "starts": {"HSE06": 2, "r²SCAN": 3}, "largest_force_ev_per_angstrom": 0.013}]}